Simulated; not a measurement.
{"formula": "CaSF", "space_group": "Cmce", "property": "elastic stiffness", "method": {"name": "r²SCAN, from the stresses under strains of about 1% with the atoms relaxed, at 0 K", "program": "dft", "known_error": "In our tests of r²SCAN on semiconductors and insulators without moments, the bulk modulus was typically 6% from the measured one (167 crystals), and the shear modulus 4%, mostly too high (57)."}, "notes": ["The constants are the independent ones, in Voigt's notation, with x along a and y in the plane of a and b.", "The first three moduli are a polycrystal's, as Hill's means of Reuss's and Voigt's bounds, and they give the sound speeds and the Debye temperature. The hydrostatic bulk modulus is a single crystal's, in the limit of zero pressure. The minimum conductivity is Cahill's estimate of what vibrations alone would carry in the same solid fully disordered, at high temperature, and isn't the crystal's.", "An elastically stable crystal can still have unstable vibrations.", "The remaining notes are on the crystal's structure and ground state.", "The gap in r²SCAN is typically 20 to 30% too narrow, by our tests."], "structure": {"cell": {"a": 12.384, "b": 5.78, "c": 5.768}, "sites": [["Ca", "8d", 0.1505, 0, 0], ["S", "8f", 0, 0.1282, 0.3715], ["F", "8e", 0.25, 0.2635, 0.25]], "relaxed_in": "r²SCAN", "starting_structure": "a calculated one from the Alexandria database"}, "values": {"bulk_modulus_GPa": 70.5, "shear_modulus_GPa": 36.5, "young_modulus_GPa": 93.4, "poisson_ratio": 0.28, "elastically_stable": true, "elastic_constants_GPa": {"C11": 114, "C12": 40.4, "C13": 40.4, "C22": 120, "C23": 59.8, "C33": 122, "C44": 64.0, "C55": 28.9, "C66": 27.2}, "density_g_per_cm3": 2.93, "hydrostatic_bulk_modulus_GPa": 70.2, "bulk_modulus_bounds_GPa": [70.2, 70.8], "shear_modulus_bounds_GPa": [34.7, 38.4], "universal_anisotropy_index": 0.54, "bulk_over_shear_modulus": 1.93, "young_moduli_along_x_y_z_GPa": [95.6, 86.2, 88.4], "linear_compressibilities_along_x_y_z_per_TPa": [5.78, 4.33, 4.14], "longitudinal_sound_speed_km_per_s": 6.37, "transverse_sound_speed_km_per_s": 3.53, "mean_sound_speed_km_per_s": 3.93, "debye_temperature_K": 453, "minimum_lattice_thermal_conductivity_W_per_m_K": 1.1}, "ground_state": {"method": "r²SCAN", "program": "dft", "energy_above_hull_meV_per_atom": 52, "magnetic_order": "none"}, "run_times": {"this_property": ["r²SCAN relaxation in a fixed cell for the elastic constants, 6 runs (12 atoms, 96 k-points): from 7 s (4 steps) to 13 s (5 steps) on 16 vCPUs (AMD EPYC), summing to 60 s."]}}